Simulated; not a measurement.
{"formula": "Zr3Ni2RuGa3", "space_group": "P-62m", "property": "Mössbauer parameters", "of": {"nucleus": "99Ru"}, "method": {"name": "r²SCAN", "program": "dft", "known_error": "In our tests its isomer shifts missed 11 measured ones by 0.06 mm/s on average, of a range of 1.9."}, "notes": ["The parameters are for atoms at rest. Velocities are for the γ ray of 89.4 keV. The coupling is eQVzz, for the excited level's tabulated quadrupole moment Q of +231 mb (Stone, IAEA, INDC(NDS)-0833, 2021).", "The isomer shift is against Ru metal, from the density at the nucleus by a straight line that is fitted to the measured shifts of 11 sites. Four of those are complex ions, which we calculated in salts of our own choice. We haven't compared this nucleus's calculated couplings with measured ones."], "structure": {"cell": {"a": 7.1, "c": 3.298}, "sites": [["Zr", "3f", 0.3927, 0, 0], ["Ni", "2d", "1/3", "2/3", 0.5], ["Ru", "1a", 0, 0, 0], ["Ga", "3g", 0.7174, 0, 0.5]], "relaxed_in": "r²SCAN", "starting_structure": "a calculated one from the Open Quantum Materials Database"}, "values": {"sites": {"Ru": {"isomer_shift_mm_per_s": -0.36, "quadrupole_coupling_mm_per_s": 1.44, "Vzz_1e21_V_per_m2": 18.6, "asymmetry": 0, "Vzz_axis": "along c"}}}, "ground_state": {"method": "r²SCAN", "program": "dft", "energy_above_hull_meV_per_atom": 36, "magnetic_order": "none"}, "notes_on_the_results": {"notes": ["By Löwdin's projections, Ru's d orbitals hold 7.43 electrons, and dxy + dx²−y² − (dxz + dyz)/2 − dz² is +0.30, with z along the axis of Vzz. These counts move charge from anions to cations, so they compare only between sites with like neighbours, and to about 0.03 electron. A positive imbalance makes Vzz more positive, but uneven p orbitals, which aren't counted, often outweigh it."]}, "run_times": {"this_property": ["r²SCAN single point with electric field gradients (9 atoms, 3,600 k-points): 28 s on 16 vCPUs (AMD EPYC).", "r²SCAN single point with electric field gradients (9 atoms, 1,539 k-points): 45 s on 4 vCPUs (AMD EPYC).", "r²SCAN single point (9 atoms, 735 k-points): 39 s on 4 vCPUs (AMD EPYC).", "Together these used 13 vCPU-minutes."]}}